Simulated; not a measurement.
{"title": "GeBr₂ leaving (*Ge)GeBr₃, on Ge(111), with one H on each top Ge atom", "sort": "elimination of a divalent product", "process": "chemical etching, by neutral molecules or atoms in a vacuum, with no ions, light or solvent", "equation": "(*Ge)GeBr₃ → *GeBr + GeBr₂(g)", "notation": "A star marks an atom that is bound to the rest of the solid, a dot a dangling bond, and (g) one molecule or atom in the gas.", "surface": "Ge(111), with one H on each top Ge atom. In place of one H, a further Ge atom with Br, Br and Br was bound to the surface.", "series": [{"series": "A surface atom hands back one end group and leaves with two (the surface: Ge(111), with one H on each top Ge atom; the site: 1; the atom's end groups: X₃; the atom's bonds to the solid: 1; the added atom: Ge; the group that moves: X)", "what_changes": "the halogen X", "here": "Br"}], "method": {"slab": "The slab was cut from the bulk crystal, with 3 bilayers and an H-capped back. The lowest bilayer and its H are held. For this record DFT relaxed all but the 27 held atoms of the slab's 75 (Ge₅₅H₁₇Br₃), in a periodic cell of 12.00 by 12.00 Å at 120° (1.25 nm²) that is 27.5 Å high. The cell's sides and the held atoms' places were set beforehand, with our DFT code, another plane-wave PAW code.", "dft": "Plane-wave PAW DFT in VASP 6.6.1, with a cutoff of 500 eV, a 2×2 mesh of k-points shifted from Γ by 0.5 and 0.5 of a step, Gaussian smearing of 0.01 eV and a dipole correction. Each gas is one molecule in a box, at the same cutoff. The PAW datasets are VASP's Br_GW, Ge_GW, Ge_d and H_GW, whose projectors are applied in real space on slabs. Of an element's two, the one with the d shell as valence is for its atoms in the bonds that the search named, those that leave, those bound to N, O or F before the step, and a gas's. Structures were converged on r²SCAN+rVV10's own forces, to 0.045 eV/Å unless a doubt says otherwise, by our optimiser, in which a learned potential only chooses the next point. Each energy is then a single point from a fresh start, with its total moment held at a whole number. Where a closed shell on a slab had orbitals that polarise easily, or a narrow gap, a start with opposed moments was tried too, and a triplet if that won, if the gap was narrow or, in r²SCAN+rVV10, if one atom had filled and empty levels close together. A molecule with a small gap was tried at other total moments. Other methods began from r²SCAN+rVV10's moments, and on a slab kept an open shell's total. The lowest state is given, and that search can miss a lower one. The values in HSE06-D3(BJ), rev-vdW-DF2 and RPBE are such single points on r²SCAN+rVV10's structures, and not those methods' own minima or saddles. RPBE has no dispersion term, so can put a state that dispersion binds, as it does a large adsorbed molecule, far too high. Short launches in RPBE start each run, seed its spins, and print the charges of r²SCAN+rVV10's orbitals, which they then hold still. Their energies and forces, of which VASP can warn, aren't used. HSE06's exact exchange is on VASP's coarser grid (PRECFOCK = Fast), which by an estimate puts about 1% of such cases off by 0.02 to 0.05 eV, or over 10% of a small value.", "search": "Paths were searched with the potential PET-MAD (PET-MAD-S 1.6, learned from r²SCAN without spin), with D3(BJ) added. From 3 choices of reacting atoms it relaxed 105 poses with the bonds half made, tried to climb from 11 of them to saddles, and drove the bonds from 10 other starts, and found 12 paths, repeats included. 5 of the lowest paths were then tried in DFT. The record gives the lowest, preferring those without side reactions. Each saddle has a negative curvature in DFT, and was followed down on both sides. A lower path, or another reaction altogether, may exist. Beside those counts, a second search from 29 new starts, with another learned potential, offered DFT two further paths. The lowest product was also sought by a second search, from new starts.", "clusters": "A value “on a cluster” is the slab's in HSE06-D3(BJ), plus the named method's less HSE06-D3(BJ)'s on H9Br3Ge5, which is cut from each structure around the reacting atoms, with H on its 9 cut bonds. A gas is its own cluster. Those runs are PySCF's, all-electron and scalar-relativistic (X2C), with density fitting and no counterpoise correction. The functionals are in x2c-TZVPPall with added diffuse functions, and the VV10 and rVV10 terms are evaluated on densities that were converged without them. Whatever the cluster leaves out, such as most of a molecule's binding by dispersion, stays the hybrid's. As a test of the cut, the change from r²SCAN+rVV10 to HSE06-D3(BJ) in the barrier differs by 0.03 eV between cluster and slab, or 3% of that value. In six steps of deposition, ωB97M-V's values on a cluster lay a mean 0.07 eV (6%) from its values on the whole slab in our DFT code, mostly binding more, and 0.19 eV (25%) for one adsorption.", "zero_point_terms": "They are harmonic, from the vibrations of 8 atoms at and around the reacting bonds, with all the others held. DFT's are from central differences of 0.03 Å, which soften the turning of an X–H, so that a free H₂'s or HF's reads up to about 200i cm⁻¹. "}, "known_errors": ["Against seven measured activation energies of eliminations from silanes, halodisilanes and germanes in the gas, r²SCAN+rVV10 with zero-point terms was off by 0.18 eV on average (8%), and missed our mark on the changes between like reactions (0.28 eV off, or about 100% of their mean size). On those molecules ωB97M-V (7%) and CCSD(T) (5%) met our marks. Taking SiF₂, SiCl₂, GeCl₂ or GeBr₂ out of a whole dimer on a perfect (100) terrace needed about twice the energy that their measured desorption temperatures imply (2.1 eV or 93% more, for an assumed prefactor of 10¹⁴ per second), which missed our mark, so a real face probably loses them by another route. These checks, and any counts of repeated searches, are from calculations in our DFT code, another code. The quickest 26 of 28 steps that were searched afresh in both codes had the same sort of outcome, though in one a search found only a part of the path. Their r²SCAN+rVV10 barriers and other energies differed by a mean 0.018 eV (under 2%), and by at most 0.05 eV but for two reaction energies (0.13 and 0.28 eV), whose searches probably found different products. The other 2 weren't compared.", "In a random 44 steps with a whole barrier, a harder search from another seed moved that by a mean 0.04 eV (3%), and lowered no highest saddle by over 0.05 eV, but in two it found only a barrier 0.3 or 0.5 eV (5 or 48%) higher. Of eight with a partial or stray path, it lowered one by 1.05 eV (75% of those barriers' mean). Of 11 with no barrier, it gave a saddle in one. ", "Energies are electronic ones, extrapolated to no smearing, with no zero-point, thermal or entropy terms and no spin–orbit coupling. They hold for this slab and coverage, and the slab's size wasn't varied for this case."], "reacting_bonds": {"mechanism_searched": "The reacting Ge atom hands Br to the Ge atom below it, and leaves.", "site_and_mechanism": "directly", "bonds_to_form": ["Ge46–Br73"], "bonds_to_break": ["Ge72–Br73", "Ge72–Ge46"]}, "outcome": "One saddle was found on the path. After that the new bonds are made, but what leaves had to be dragged off, and fell back when it was let go, so the path's end is no minimum.", "values": [{"quantity": "barrier", "definition": "The energy of the saddle less that of the surface before the step. The path itself starts 0.04 eV above the latter, and no barrier between those two was calculated.", "eV": {"r²SCAN+rVV10": 1.04, "HSE06-D3(BJ)": 1.11, "rev-vdW-DF2": 0.81, "RPBE": 0.82, "ωB97M-V on a cluster": 1.15}, "agreement": "The slab's 3 methods with dispersion span 0.30 eV, or 29% of r²SCAN+rVV10's value.", "zero_point_term_to_add_eV": {"r²SCAN+rVV10": -0.02}}, {"quantity": "largest rise", "definition": "Each method's own largest rise from one state to a later one, between the reactants and the products, among the states that it calculated. In r²SCAN+rVV10 it's from the surface before the step to the products apart.", "eV": {"r²SCAN+rVV10": 1.06, "HSE06-D3(BJ)": 1.27, "rev-vdW-DF2": 0.82, "RPBE": 0.82, "ωB97M-V on a cluster": 1.15}, "agreement": "The slab's 3 methods with dispersion span 0.45 eV, or 42% of r²SCAN+rVV10's value.", "zero_point_term_to_add_eV": {"r²SCAN+rVV10": -0.03}}, {"quantity": "reaction energy", "definition": "The energy of the products apart less that of the surface before the step. It's negative where the step releases energy. The surface after is the lowest of 2 relaxed forms.", "eV": {"r²SCAN+rVV10": 1.06, "HSE06-D3(BJ)": 1.27, "rev-vdW-DF2": 0.82, "RPBE": 0.04, "ωB97M-V on a cluster": 1.05}, "agreement": "The slab's 3 methods with dispersion agree on the sign, and span 0.45 eV, or 42% of r²SCAN+rVV10's value. RPBE, without dispersion, has the same sign as r²SCAN+rVV10.", "zero_point_term_to_add_eV": {"r²SCAN+rVV10": -0.03}}], "rate_constants": {"about": "log₁₀ of rates in s⁻¹ over one saddle at one site, by harmonic transition-state theory. Each takes its method's energies, and r²SCAN+rVV10's quantum vibrations of the atoms that the zero-point terms cover, with those under 50 cm⁻¹ raised to that. The spread is that of the methods with dispersion. It isn't the whole error, since tunnelling, other paths, anharmonic motion and the other atoms' entropy are left out. None is given where a barrier is too low for the theory, or from a molecule that the method binds by under 3kT. They haven't been checked against measurements, and aren't rates of growth or etching.", "tables": [{"of": "From the surface before the step over the saddle.", "rates": [{"celsius": 25, "log10_per_second": {"r²SCAN+rVV10": -4.7, "HSE06-D3(BJ)": -6.0, "rev-vdW-DF2": -0.8, "RPBE": -1.0, "ωB97M-V on a cluster": -6.7}, "spread_in_decades": 5.9}, {"celsius": 250, "log10_per_second": {"r²SCAN+rVV10": 2.8, "HSE06-D3(BJ)": 2.1, "rev-vdW-DF2": 5.0, "RPBE": 4.9, "ωB97M-V on a cluster": 1.7}, "spread_in_decades": 3.3}, {"celsius": 600, "log10_per_second": {"r²SCAN+rVV10": 6.8, "HSE06-D3(BJ)": 6.4, "rev-vdW-DF2": 8.1, "RPBE": 8.1, "ωB97M-V on a cluster": 6.1}, "spread_in_decades": 2.0}]}]}, "notes": ["Where two minima follow each other on the path, the saddle between them wasn't located. They can differ in conformation or in bonding.", "A separate search over sites and conformers found no product of this equation alone that lies more than 0.05 eV below this path's."], "states": {"about": "All of these are r²SCAN+rVV10's, unless a key names another method. An atom's number is its place in the cell, and a bonded neighbour is any atom within about 1.3 times the sum of the covalent radii, which at a saddle can be a mere contact. Energies count from the surface before the step, with any arriving gas far away. An imaginary wavenumber is from DFT's curvature along a direction that the optimiser's model gave, so its size is roughly a lower limit. A slab's gap and edges are those of the whole thin slab at its k-points, surface states and underside included, so they aren't the material's own. Those points omit Γ, so they can overstate even the slab's gap, and serve only to compare states. Where a molecule has no bound empty level, its LUMO is a state of its box. The dipole is the whole cell's, and is positive where its positive end is on top. Bader's charges are left out where their basins were doubtful, and on a slab with covalent bonds between like atoms, where their signs can mislead. Hirshfeld's are on another scale, and are usually several times smaller. ", "in_order": [{"state": "the surface before the step", "is": "a minimum", "energy_eV": 0.0, "lengths_Å": {"Ge46–Br73": 3.99, "Ge72–Br73": 2.32, "Ge72–Ge46": 2.46}, "bonded_neighbours_Å": {"Ge46": "Ge40 2.45, Ge39 2.45, Ge37 2.45, Ge72 2.46", "Ge72": "Br75 2.32, Br73 2.32, Br74 2.32, Ge46 2.46", "Br73": "Ge72 2.32"}, "hirshfeld_charges_e": {"Ge46": 0.01, "Ge72": 0.24, "Br73": -0.09}, "gap_eV": {"r²SCAN+rVV10": 1.49, "HSE06-D3(BJ)": 1.82}, "band_edges_from_the_vacuum_eV": {"r²SCAN+rVV10": {"highest_filled": -5.28, "lowest_empty": -3.79}, "HSE06-D3(BJ)": {"highest_filled": -5.46, "lowest_empty": -3.64}}, "dipole_e_Å": -0.41}, {"state": "the path's start", "is": "a minimum", "energy_eV": 0.04, "lengths_Å": {"Ge46–Br73": 4.02, "Ge72–Br73": 2.32, "Ge72–Ge46": 2.48}}, {"state": "the saddle", "is": "a saddle", "energy_eV": 1.04, "lengths_Å": {"Ge46–Br73": 2.86, "Ge72–Br73": 2.52, "Ge72–Ge46": 2.8}, "angles_deg": {"Ge72–Br73–Ge46": 62, "Ge72–Ge46–Br73": 53}, "bonded_neighbours_Å": {"Ge46": "Ge40 2.44, Ge39 2.46, Ge37 2.47, Ge72 2.80, Br73 2.86", "Ge72": "Br75 2.36, Br74 2.36, Br73 2.52, Ge46 2.80", "Br73": "Ge72 2.52, Ge46 2.86"}, "hirshfeld_charges_e": {"Ge46": 0.09, "Ge72": 0.2, "Br73": -0.08}, "gap_eV": {"r²SCAN+rVV10": 0.85, "HSE06-D3(BJ)": 1.2}, "dipole_e_Å": -0.69}, {"state": "intermediate 1", "is": "a minimum", "energy_eV": 0.57, "lengths_Å": {"Ge46–Br73": 2.41, "Ge72–Br73": 2.86, "Ge72–Ge46": 4.42}}, {"state": "the path's end", "is": "no minimum, but the point to which the atoms were dragged", "energy_eV": 0.89, "lengths_Å": {"Ge46–Br73": 2.37, "Ge72–Br73": 3.91, "Ge72–Ge46": 6.0}}, {"state": "the surface after the step", "is": "a minimum", "lengths_Å": {"Ge46–Br73": 2.36}, "bonded_neighbours_Å": {"Ge46": "Br73 2.36, Ge39 2.44, Ge40 2.44, Ge37 2.44", "Br73": "Ge46 2.36"}, "hirshfeld_charges_e": {"Ge46": 0.08, "Br73": -0.13}, "gap_eV": {"r²SCAN+rVV10": 1.49, "HSE06-D3(BJ)": 1.82}, "band_edges_from_the_vacuum_eV": {"r²SCAN+rVV10": {"highest_filled": -4.98, "lowest_empty": -3.49}, "HSE06-D3(BJ)": {"highest_filled": -5.16, "lowest_empty": -3.35}}, "dipole_e_Å": -0.21}, {"state": "the leaving gas", "is": "a molecule of GeBr₂", "bonded_neighbours_Å": {"Ge72": "Br75 2.34, Br74 2.34"}, "hirshfeld_charges_e": {"Ge72": 0.31}, "homo_lumo_gap_eV": {"r²SCAN+rVV10": 3.19, "HSE06-D3(BJ)": 3.89}}]}, "structures": {"about": "Positions in Å of the reacting groups and the atoms that hold them, with the vacuum along +z. The minima and saddles are r²SCAN+rVV10's. The slab is periodic in its plane, so two bonded atoms may be printed a cell apart.", "the path's start": "Ge37 1.98 8.09 14.10; Ge39 4.00 4.58 14.10; Ge40 6.03 8.09 14.10; Ge46 4.01 6.92 14.81; Ge72 4.01 6.92 17.29; Br73 2.18 8.00 18.22; Br74 3.99 4.80 18.23; Br75 5.86 7.97 18.22", "the saddle": "Ge37 2.01 8.09 14.07; Ge39 4.01 4.56 14.10; Ge40 6.07 8.10 14.09; Ge46 4.05 6.92 14.80; Ge72 5.09 6.15 17.28; Br73 3.27 7.89 17.37; Br74 4.03 4.42 18.49; Br75 6.57 7.10 18.86", "the surface after the step": "Ge37 1.98 8.10 14.05; Ge39 4.00 4.59 14.05; Ge40 6.03 8.10 14.05; Ge46 4.01 6.93 14.76; Br73 4.01 6.92 17.11"}, "run_times": ["relaxations with the learned potential PET-MAD and D3(BJ) (75 atoms): 41 s on 8 vCPUs (Intel Xeon).", "search for the step's paths with the learned potential PET-MAD and D3(BJ) (75 atoms): 861 s on 16 vCPUs (AMD EPYC).", "starts for a second search with the learned potential PET-MAD and D3(BJ) (75 atoms): 159 s on 8 vCPUs (AMD EPYC).", "searches for saddles and their ends with a learned potential, and not DFT (75 atoms): 17 s on one shared H100.", "single points on a second search's paths with the learned potential PET-MAD and D3(BJ) (75 atoms): 28 s on 4 vCPUs (AMD EPYC).", "search for the lowest product with the learned potential PET-MAD and D3(BJ) (75 atoms): 96 s on 16 vCPUs (AMD EPYC).", "first guesses at the step's saddles with the learned potential PET-MAD and D3(BJ) (75 atoms): 131 s on 16 vCPUs (AMD EPYC).", "relaxations with a learned potential, and not DFT (72 atoms): 3 s on one shared H100.", "checks of the proposed structures with the learned potential PET-MAD and D3(BJ) (75 atoms): 14 s on 8 vCPUs (Intel Xeon).", "single points of a molecule or a capped cluster in HSE06-D3(BJ), ωB97M-V, r²SCAN+rVV10, in a triple-zeta basis, in PySCF, 2 runs (17 atoms): 187 to 223 s each on 16 vCPUs (Intel Xeon).", "single points of a molecule or a capped cluster in HSE06-D3(BJ), ωB97M-V, r²SCAN+rVV10, in a triple-zeta basis, in PySCF, 2 runs (3 to 14 atoms): 28 to 136 s each on 8 vCPUs (Intel Xeon)."]}